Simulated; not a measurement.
{"formula": "TaPt3", "space_group": "P2_1/m", "property": "relaxed structure and ground state", "method": {"name": "PBE+D3", "program": "dft", "in_general": "The crystal is relaxed with density functional theory in a plane-wave PAW code, using PBE+D3, with spin. That is PBE, a GGA functional, with the D3(BJ) correction for dispersion forces. DFT starts from a learned potential's guess (PET-MAD or PET-OMat) where that lies near the starting structure, and from the starting structure too where the guess goes far. A few collinear magnetic orders are tried wherever a moment survives, and the relaxation keeps the starting symmetry unless such an order lowers it. All this is at 0 K, for perfectly ordered crystals, without zero-point energy, spin–orbit coupling or a Hubbard U."}, "values": {"volume_Å3_per_atom": 15.46, "density_g_per_cm3": 20.57, "formation_energy_eV_per_atom": -0.735, "band_gap_eV": 0.0, "magnetic_order": "none"}, "structure": {"cell": {"a": 4.881, "b": 5.548, "c": 9.295, "beta": 100.64}, "sites": [["Ta", "2e", 0.1209, 0.25, 0.3775], ["Ta", "2e", 0.2882, 0.25, 0.8731], ["Pt", "2e", 0.7074, 0.25, 0.128], ["Pt", "2e", 0.8909, 0.25, 0.6244], ["Pt", "4f", 0.2083, 0.0012, 0.123], ["Pt", "4f", 0.3802, -0.0012, 0.6257]], "relaxed_in": "PBE+D3", "starting_structure": "a measured one from the Crystallography Open Database", "before_relaxation": {"space_group": "P2_1/m", "cell": {"a": 4.869, "b": 5.537, "c": 9.267, "beta": 100.59}, "sites": [["Ta", "2e", 0.125, 0.25, 0.375], ["Ta", "2e", 0.2917, 0.25, 0.875], ["Pt", "2e", 0.7083, 0.25, 0.125], ["Pt", "2e", 0.875, 0.25, 0.625], ["Pt", "4f", 0.2083, 0, 0.125], ["Pt", "4f", 0.375, 0, 0.625]]}}, "measured": ["Measured at an unlisted temperature: a = 4.869 Å, b = 5.537 Å, c = 9.267 Å and β = 100.59° (Transactions of the Metallurgical Society of AIME 233, 855, 1965; COD 1523695). The relaxed volume is 0.7% larger. In the measured cell, the relaxed fractional coordinates put every atom within 0.08 Å of its measured place."], "notes_on_the_results": {"notes": ["Relaxed TaPt₃: space group P2_1/m, 16 atoms in the primitive cell, 15.46 Å³ per atom, 20.57 g/cm³", "Neighbours: Ta1 has 12 Pt at 2.73 to 2.84 Å [anticuboctahedron]. Ta2 has 12 Pt at 2.73 to 2.83 Å [cuboctahedron]. Pt1 has 8 Pt at 2.77 to 2.82 Å and 4 Ta (2 at 2.77, 1 at 2.78 and 1 at 2.83 Å) [cuboctahedron]. Pt2 has 4 Ta (2 at 2.73 and 2 at 2.77 Å) and 8 Pt at 2.76 to 2.86 Å [anticuboctahedron]. Pt3 has 8 Pt at 2.76 to 2.85 Å and 4 Ta at 2.79 to 2.84 Å [cuboctahedron]. Pt4 has 8 Pt at 2.76 to 2.86 Å and 4 Ta (2 at 2.79 and 2 at 2.80 Å) [anticuboctahedron]. The shortest Ta–Ta distance is 3.91 Å.", "Formation energy: −0.735 eV per atom, from bcc Ta (space group Im-3m) and fcc Pt (space group Fm-3m).", "Magnetism: no moments. No lower state came from starting with parallel spins.", "Band gap (PBE+D3): none, so it is a metal. The density of states at the Fermi level, averaged over about 0.1 eV, is 0.36 per eV per atom."]}, "run_times": {"this_calculation": ["The learned potential PET-MAD, first guess at the structure, which DFT may not use (16 atoms): 11 s on 4 vCPUs (AMD EPYC).", "PBE+D3 single point, 2 runs (16 atoms): 16 s (140 k-points, light settings) and 28 s (36 k-points, spin-polarised) on 4 vCPUs (Intel Xeon).", "PBE+D3 single point, 3 runs (16 atoms): from 5 s (140 k-points, spin-polarised, light settings) to 47 s (400 k-points) on 16 vCPUs, summing to 60 s.", "PBE+D3 relaxation (16 atoms, 168 k-points, 5 steps): 11 s on 16 vCPUs (AMD EPYC).", "PBE+D3 single point with band energies (16 atoms, 192 k-points, bands at 261 k-points): 45 s on 16 vCPUs (Intel Xeon).", "s-dftd3, D3 dispersion energies at several volumes (16 atoms): 1 s on 4 vCPUs (Intel Xeon).", "Together these used 35 vCPU-minutes."]}}